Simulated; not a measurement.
{"formula": "Ba3MoO6", "space_group": "C2/m", "property": "quasiparticle band gap", "method": {"name": "G₀W₀ from r²SCAN, without phonons or spin–orbit coupling, but for the values that name the coupling", "program": "dft", "known_error": "In our tests on 47 oxides of early transition metals, G₀W₀ from r²SCAN was nearly always too wide: by 0.3 eV on average against ten band gaps, and by 1.2 against 37 edges of absorption. With Ti, V or Cr that is probably partly because our basis is incomplete."}, "notes": ["For the gap with spin–orbit coupling, each band edge is moved as the coupling moves it in r²SCAN.", "Excitons absorb light below this gap: by some tens of meV in a covalent semiconductor, by up to several tenths of an eV in an oxide, and by 1 to 4 eV where molecular ions or separate groups, such as NO₂⁻ or VO₄³⁻, hold them.", "The DFT code gives the quasiparticle levels, and our own scripts extrapolate them in plane waves and k-points and interpolate them onto a denser mesh of k-points.", "Coordinates of k are in the reciprocal axes of the conventional cell."], "values": {"band_gap_eV": 3.6, "gap_type": "indirect", "valence_top_at": "zone-boundary point k = (0, 0, 0.5)", "conduction_bottom_at": "zone-boundary point k = (1, 0, 0)", "least_direct_gap_eV": 4.01, "least_direct_gap_at": "zone-boundary point k = (1, 0, 0)", "numerical_error_eV": 0.09, "quasiparticle_weight_at_valence_top": 0.73, "quasiparticle_weight_at_conduction_bottom": 0.79, "gap_between_the_same_states_in_r²SCAN_eV": 2.36, "gap_between_the_same_states_with_bare_exchange_eV": 12.3, "band_gap_with_spin_orbit_eV": 3.6, "least_direct_gap_with_spin_orbit_eV": 4.0}, "structure": {"cell": {"a": 10.503, "b": 6.09, "c": 6.315, "beta": 123.38}, "sites": [["Ba", "2a", 0, 0, 0], ["Ba", "4i", 0.243, 0, 0.7273], ["Mo", "2d", 0, 0.5, 0.5], ["O", "4i", 0.2956, 0, 0.1995], ["O", "8j", 0.0588, 0.277, 0.3523]], "relaxed_in": "r²SCAN", "starting_structure": "a calculated one from the Alexandria database"}, "ground_state": {"method": "r²SCAN", "program": "dft", "energy_above_hull_meV_per_atom": 26, "band_gap_eV": 2.36, "magnetic_order": "none"}, "notes_on_the_results": {"notes": ["On 48 k-points, with the screening and the empty bands cut off at 100 eV, G₀W₀'s gap is an unconverged 3.39 eV. Extrapolating the mesh, from 18 and 48 points, changes that by 0.00 eV. Extrapolating the basis, by runs with harder PAW files and cutoffs of up to 260 eV on a coarser mesh, and by a remainder that is fitted to higher cutoffs in small cells, changes it by +0.21 eV. The numerical error is about ±0.09 eV, mostly from the basis.", "Spin–orbit coupling changes r²SCAN's gap by under 0.02 eV."]}, "run_times": {"this_property": ["G₀W₀@r²SCAN quasiparticle energies with their ground state, 4 runs (10 atoms): from 12 s (6 k-points, 423 bands, 100 eV screening cutoff) to 42 s (6 k-points, 852 bands, 165 eV screening cutoff) on 4 vCPUs (AMD EPYC), summing to 96 s.", "G₀W₀@r²SCAN quasiparticle energies with their ground state, 2 runs (10 atoms): 18 s (48 k-points, 423 bands, 100 eV screening cutoff) and 33 s (6 k-points, 1,646 bands, 260 eV screening cutoff) on 16 vCPUs (AMD EPYC).", "r²SCAN single point with band energies (10 atoms, 60 k-points, bands at 17 k-points): 8 s on 4 vCPUs (AMD EPYC).", "r²SCAN+SOC single point with band energies (10 atoms, 60 k-points, with a search for the band edges over many further k-points): 12 s on 16 vCPUs (AMD EPYC).", "Together these used 24 vCPU-minutes."]}}